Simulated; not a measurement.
{"formula": "RbDyO2", "space_group": "R-3m", "property": "point defect", "of": {"defect": "Mn on Dy's site"}, "method": {"name": "r²SCAN supercell at one k-point, searched from several starting structures in PBEsol, corrected for its size, and set against HSE06's band edges", "program": "VASP 6.6.1, with our DFT code for the band edges and the permittivity, our DFT code for the search for higher spins, and pydefect 0.10.1 for the correction", "known_error": "Twenty-nine levels of Ti to Cu, nearly all in tetrahedral semiconductors, were 0.2 eV from measured ones on average, but both in gaps of over 3.5 eV were 0.8 too high; formation energies were 0.5 eV off for Schottky and Frenkel pairs, nearly all in halides, and a like calculation of neutral oxygen vacancies was 0.8 eV off."}, "notes": ["Charges from +4 to −2 were calculated, in a supercell of 48 atoms whose images lie 9.7 Å apart. There, at one mean-value k-point, away from Γ, VASP relaxed 41 defect structures with PBEsol, and then, with r²SCAN, the best at each charge that the defect held. A relaxation stops, often at its first step in the second functional, once it is predicted to gain under 4 meV more in the first or 8 meV in the second, and that gain is counted. One that runs out of steps may have up to 50 meV left. The size correction (after Kumagai and Oba) uses a static permittivity of 10.0 to 17.0 by axis.", "Aligned by the mean electrostatic potential, HSE06's valence-band top lies 0.72 eV below r²SCAN's, and its conduction-band bottom 0.27 eV above r²SCAN's, whose gap is 4.08 eV with the supercell's settings. The 4f electrons of Dy are held in the core, so any band edge, level or trapping that they would bring is left out. Unless it is said below, a deep level stays put while those edges move, so its depth changes by that edge's shift.", "The remaining notes are on the crystal's structure and ground state.", "Dy is calculated as trivalent, with its 4f electrons held in the core, so their moment and levels are left out. Its PAW file is pslibrary's, regenerated with an added f projector that was set by agreement with VASP.", "The gap in r²SCAN is usually too narrow, but the 4f levels that are left out, above all Pr's and Tb's, can really lie inside a wide gap, and make the real one narrower still."], "caution": "Some of these results are doubtful; see the notes after them.", "structure": {"cell": {"a": 3.478, "c": 19.527}, "sites": [["Rb", "3a", 0, 0, 0], ["Dy", "3b", 0, 0, 0.5], ["O", "6c", 0, 0, 0.2253]], "relaxed_in": "r²SCAN", "starting_structure": "a measured one from the Crystallography Open Database"}, "values": {"host_band_gap_eV": 5.08, "stable_charges": null, "transition_levels": [{"charges": "+3/+2", "above_valence_band_eV": null, "below_conduction_band_eV": null}, {"charges": "+2/+1", "above_valence_band_eV": null, "below_conduction_band_eV": null}, {"charges": "+1/0", "above_valence_band_eV": 2.31, "below_conduction_band_eV": 2.77}, {"charges": "0/-1", "above_valence_band_eV": 2.93, "below_conduction_band_eV": 2.15}], "formation_energy_with_fermi_level_at_valence_band_top_eV": {"+3": null, "+2": -1.3, "+1": -0.89, "0": 1.42, "-1": 4.35}, "formation_energy_with_fermi_level_in_mid_gap_eV": 1.42, "growth_for_these_energies": {"favours_the_defect": "most", "chemical_potentials_from_elements_at_0_K_eV": {"Mn": -0.3, "Dy": -4.34}, "in_equilibrium_with": ["solid RbMnO₂ from the Materials Project"]}, "unpaired_electrons_outside_4f_shells": {"+3": null, "+2": 2, "+1": 3, "0": 4, "-1": 5}, "capture_of_a_carrier": {"charge_before": 1, "captures": "electron", "zero_phonon_line_eV": 2.77, "relaxation_energy_eV": 1.65, "mean_phonon_energy_meV": 51, "huang_rhys_factor": 32.3, "classical_barrier_to_nonradiative_capture_eV": 0.19, "emission_peak_if_radiative_eV": 1.12, "emission_width_at_300_K_eV": 0.79}}, "ground_state": {"method": "r²SCAN", "program": "our DFT code", "energy_above_hull_meV_per_atom": 0, "magnetic_order_without_4f_moments": "none"}, "notes_on_the_results": {"notes": ["At a charge of +3, with one unpaired electron and 63% of the atoms' spin on one Mn, it has 5 O at 1.75 to 1.92 Å, where Dy had 6 O at 2.31 Å (of which 1 O is now 2.92 Å away), and lies 0.4 Å off the site. At a charge of +2, with two unpaired electrons and 83% of the atoms' spin on one Mn, it has 5 O at 1.76 to 1.99 Å, where Dy had 6 O at 2.31 Å (of which 1 O is now 2.95 Å away), and lies 0.3 Å off the site. At a charge of +1, with three unpaired electrons and 95% of the atoms' spin on one Mn, it has 6 O at 2.01 to 2.05 Å, where Dy had 6 O at 2.31 Å. At a charge of 0, with four unpaired electrons and 96% of the atoms' spin on one Mn, it has 4 O at 2.01 Å, where Dy had 6 O at 2.31 Å (of which 2 O are now 2.58 Å away). At a charge of −1, with five unpaired electrons and 95% of the atoms' spin on one Mn, it has 6 O at 2.30 to 2.39 Å, where Dy had 6 O at 2.31 Å.", "Where a closed shell's last filled and first empty orbitals lay close in energy and were at least partly localised, our DFT code relaxed it in r²SCAN both without spin and as a triplet. For the charge of +4, where they lay 0.09 eV apart, the triplet was then relaxed in VASP too, and there it lies 0.47 eV lower than the closed shell, and so takes its place. The same test on that triplet gave a quintet, which was then relaxed in VASP too, and there it lies 0.08 eV lower than the triplet, and so takes its place. So the spin at +4 is unsure in r²SCAN. The same test on that quintet gave a septet, which puts a hole into the valence band, and so isn't counted as a state of the defect; its total energy is 0.30 eV higher than the quintet's. No state with opposed spins and no net moment was sought.", "At a charge of +1 the defect can capture an electron from the conduction-band bottom, which frees 2.77 eV. The atoms then move, by 4.1 amu^½ Å in mass-weighted distance, and give 1.65 eV to phonons, so the emission peaks at 1.12 eV. Of that relaxation, 0.42 eV is the correction for the cell's size, mostly for the ions' polarisation beyond it. The motion and its forces are only those within the cell. By the forces that set off that motion, the phonons' mean energy is 51 meV, and so the Huang–Rhys factor is 32. That makes the band 0.68 eV wide at half its height in the cold, and 0.79 eV at 300 K. The two states' parabolas cross 0.19 eV up, which is the classical barrier to capture without light. Any error in HSE06's gap passes into these energies. Stiff modes rule the phonons' mean energy, so the Huang–Rhys factor is a lower bound. This isn't the light of a transition within Mn's own d or f shells, which wasn't calculated. In our tests in GaN, this method's emission peaks were 0.15 to 0.9 eV too low.", "Where Mn has a partly filled d or f shell, its levels are less sure, since r²SCAN misplaces such a shell. The spin isn't settled, since with three unpaired electrons the charge of +3 lies only about 0.03 eV higher than with one.", "This method gives each carrier all of its band edge's move from r²SCAN to HSE06, or none of it, though a carrier may really take a part. Carriers that several atoms near the defect share are given none, which may leave the calculated state too low at a charge of +4, +3 and +2. So the energy at a charge of +4 or +3 turns on that, and isn't settled. That leaves the list of stable charges and the levels (+3/+2) and (+2/+1) unsettled.", "These numbers aren't settled, and are only for information. The charges that came out stable are +3, +2, +1, 0 and −1. With the Fermi level at the valence-band top, the formation energy came out at −1.60 eV at a charge of +4 and −1.66 eV at +3. Counted from the valence-band top, the runs put the level (+3/+2) at 0.36 eV and the level (+2/+1) at 0.41 eV.", "O₂ is taken as no richer than at 1000 K and 1 bar, and all else is at 0 K. Elemental Mn is taken as antiferromagnetic, body-centred cubic δ-Mn. That came out below α-Mn, the real form at room temperature, in the collinear magnetic orders that we calculated. With the Fermi level less than 0.89 eV above the valence-band top, or less than 0.73 eV below the conduction-band bottom, its energy is below zero, so it would form until it had pushed the Fermi level back.", "By this method, the last hole at a charge of +3 and +2 is bound hardly more deeply, if at all, than one that traps itself in the perfect crystal, which gains 0.49 eV with its self-interaction avoided. So it may belong or pass to the host, and those charges may not be stable. Only the nearest neighbours are listed, so longer bonds may be left out. HSE06 often makes so wide a gap too narrow, by a few tenths of an eV or, in the widest, by over 2 eV, so levels may lie further from one edge or both than is given, and one just inside the true gap may be missed. The edges' error also passes into the formation energies of charged states, and of those with a shallow or localised carrier.", "Another form of this crystal is 2 meV per atom lower, so this one may be unstable to a distortion that this supercell can't hold."]}, "run_times": {"this_property": ["Our DFT code, r²SCAN single point (4 atoms, 196 k-points): 5 s on 4 vCPUs (AMD EPYC).", "Our DFT code, HSE06 single point with band energies (4 atoms, 81 k-points, bands at 2 k-points): 19 s on 16 vCPUs (AMD EPYC).", "Our DFT code, r²SCAN single point with band energies (4 atoms, 432 k-points, bands at 4 k-points): 7 s on 4 vCPUs (AMD EPYC).", "Our DFT code, r²SCAN DFPT Γ-point phonons, permittivity and Born charges with their ground state (4 atoms, 196 k-points, 256-point k-mesh for the field's response in a reduced basis, 672-point k-mesh for the sum of the electric susceptibility): 99 s on 4 vCPUs (Intel Xeon 6975P-C).", "pydefect, finite-size charge corrections, 49 runs: 1 to 4 s each on 4 vCPUs, summing to 2.1 min.", "Our DFT code, r²SCAN relaxation of a supercell's atoms, to compare its spins, 6 runs (48 atoms, 1 k-point): from 36 s (2 steps) to 6.4 min (spin-polarised, 8 steps) on 4 vCPUs (Intel Xeon), summing to 23 min.", "Its runs, timed or not, include those on the perfect crystal, and any on an element, but not those behind its hull of competing phases."]}}